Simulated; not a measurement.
{"formula": "Sc5ZrRu4", "space_group": "P4/mmm", "property": "relaxed structure and formation energy", "method": {"name": "r²SCAN", "program": "dft", "known_error": "On alloys and other crystals with few anions or none in our tests, it missed measured formation enthalpies by 0.05 eV per atom and volumes by 1.5% on average. Its competing phases and elements may have used any of our builds. Put on one zero, their energies agreed within 0.13 meV per atom in nine of ten, but about one magnetic run in fifty ended in another state."}, "notes": ["A learned potential took the relaxation's first steps, and DFT finished it. No distortion of lower symmetry was looked for, except any that an order of spins or orbitals brings, so the crystal may be unstable against one.", "The hull is built from a list of measured and predicted phases of these elements, in the same method. Most of those were relaxed by a learned potential and then loosely by DFT, which in a few left the potential's cell as it was.", "In our tests the cohesive energies of 22 transition metals missed by 0.4 eV per atom on average, and a compound carries its elements' errors in proportion.", "The states at the Fermi level are averaged over about 0.1 eV.", "A label such as Sc1 counts that element's sites, in the structure's order.", "The formation energy is relative to hcp Sc (ferromagnetic in r²SCAN, unlike the real metal; the moments lower that metal by about 40 meV per Sc atom), ω-Zr (lower in r²SCAN than its usual form) and hcp Ru.", "Our list of phases has no other structure of this formula, so none was compared."], "caution": "Some of these results are doubtful; see the notes after them.", "structure": {"cell": {"a": 3.205, "c": 17.447}, "sites": [["Sc", "1a", 0, 0, 0], ["Sc", "2g", 0, 0, 0.1815], ["Sc", "2g", 0, 0, 0.3605], ["Zr", "1d", 0.5, 0.5, 0.5], ["Ru", "2h", 0.5, 0.5, 0.092], ["Ru", "2h", 0.5, 0.5, 0.2774]], "relaxed_in": "r²SCAN", "before_relaxation": {"source": "a calculated one from the Alexandria database", "space_group": "P4/mmm", "cell": {"a": 3.22, "c": 17.387}, "sites": [["Sc", "1a", 0, 0, 0], ["Sc", "2g", 0, 0, 0.1827], ["Sc", "2g", 0, 0, 0.3636], ["Zr", "1d", 0.5, 0.5, 0.5], ["Ru", "2h", 0.5, 0.5, 0.0925], ["Ru", "2h", 0.5, 0.5, 0.2801]]}}, "values": {"formation_energy_eV_per_atom": -0.471, "energy_above_hull_meV_per_atom": 117, "cohesive_energy_eV_per_atom": 5.57, "band_gap_eV": 0.0, "states_at_fermi_level_per_eV_per_atom": 0.68, "unenhanced_sommerfeld_coefficient_mJ_per_K2_per_mol_of_atoms": 1.61, "density_g_per_cm3": 6.67, "volume_Å3_per_atom": 17.92, "magnetic_order": "ferromagnetic", "kind_of_order_is_decided_in_this_method": false, "net_moment_μB_per_formula_unit": 0.73, "dimensions_of_bonding": 3, "is_polar": false, "nearest_neighbours_Å": {"Sc–Ru": 2.69, "Zr–Zr": 3.21}, "neighbours": {"Sc1": "8 Ru at 2.78 Å and 6 Sc (2 at 3.17 and 4 at 3.21 Å)", "Sc2": "8 Ru (4 at 2.75 and 4 at 2.82 Å) and 6 Sc (1 at 3.12, 1 at 3.17 and 4 at 3.21 Å)", "Sc3": "4 Ru at 2.69 Å, 5 Sc (1 at 3.12 and 4 at 3.21 Å) and 4 Zr at 3.33 Å", "Zr": "4 Zr at 3.21 Å and 8 Sc at 3.33 Å [cuboctahedron]", "Ru1": "8 Sc (4 at 2.75 and 4 at 2.78 Å) and 6 Ru (5 at 3.21 and 1 at 3.23 Å)", "Ru2": "8 Sc (4 at 2.69 and 4 at 2.82 Å) and 5 Ru (4 at 3.21 and 1 at 3.23 Å)"}, "shortest_distances_of_other_pairs_Å": {"Zr–Ru": 3.88}, "lowest_mixture_of_other_formulas": [{"formula": "Sc2Ru", "space_group": "I4/mmm", "share_of_atoms": 0.45, "formation_energy_eV_per_atom": -0.506, "structure_is_from": "OQMD"}, {"formula": "ScZr2Ru3", "space_group": "P-3m1", "share_of_atoms": 0.3, "formation_energy_eV_per_atom": -0.73, "structure_is_from": "Alexandria"}, {"formula": "Sc3Ru2", "space_group": "I4/mmm", "share_of_atoms": 0.25, "formation_energy_eV_per_atom": -0.564, "structure_is_by_analogy": true}], "energy_above_that_mixture_meV_per_atom": 117}, "notes_on_the_results": {"notes": ["The magnetic order is undecided, since the lowest states are too close to rank with confidence. DFT often gives a metal weak moments that the real one lacks, so this one's may not be real."]}, "run_times": {"relaxation_and_ground_state": ["The learned potential PET-MAD, first guess at the structure, which DFT may not use (10 atoms): 13 s on 4 vCPUs (AMD EPYC).", "r²SCAN single point, 8 runs (10 atoms): from 10 s (196 k-points, light settings) to 56 s (484 k-points, spin-polarised) on 4 vCPUs, summing to 3.2 min.", "r²SCAN single point, 8 runs (spin-polarised): from 9 s (20 atoms, 128 k-points, light settings) to 95 s (40 atoms, 64 k-points, light settings) on 16 vCPUs, summing to 4.7 min.", "r²SCAN relaxation, 3 runs (spin-polarised): from 24 s (10 atoms, 256 k-points, 5 steps) to 4.9 min (40 atoms, 56 k-points, 4 steps) on 16 vCPUs (Intel Xeon), summing to 9.0 min.", "r²SCAN single point with band energies (10 atoms, 512 k-points, bands at 145 k-points, spin-polarised): 19 s on 16 vCPUs (AMD EPYC).", "Together these used 4.0 vCPU-hours."]}}